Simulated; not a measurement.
{"formula": "BaGaSnH", "space_group": "P3m1", "property": "point defect", "of": {"defect": "interstitial H"}, "method": {"name": "r²SCAN supercell at one k-point, searched from several starting structures in PBEsol, corrected for its size, and set against HSE06's band edges", "program": "VASP 6.6.1, with our DFT code for the band edges and the permittivity, and pydefect 0.10.1 for the correction", "known_error": "Hydrogen's levels were 0.07 eV from measured ones on average in eight semiconductors; formation energies were 0.5 eV off for Schottky and Frenkel pairs, nearly all in halides, and a like calculation of neutral oxygen vacancies was 0.8 eV off."}, "notes": ["The remaining notes are on the crystal's structure and ground state.", "With spin–orbit coupling a gap in r²SCAN is usually too narrow, so it needn't be nearer the real one than the gap without."], "caution": "Some of these results are doubtful; see the notes after them.", "structure": {"cell": {"a": 4.561, "c": 5.387}, "sites": [["Ba", "1a", 0, 0, 0], ["Ga", "1b", "1/3", "2/3", 0.4172], ["Sn", "1c", "2/3", "1/3", 0.5419], ["H", "1b", "1/3", "2/3", 0.0985]], "relaxed_in": "r²SCAN", "starting_structure": "a calculated one from the Materials Project"}, "values": {"host_band_gap_eV": 0.82, "stable_charges": [1, -1], "further_charges_may_be_stable": true, "transition_levels": [{"charges": "+1/-1", "above_valence_band_eV": 0.74, "below_conduction_band_eV": 0.08}], "formation_energy_with_fermi_level_at_valence_band_top_eV": {"+1": 0.37, "-1": 1.85}, "formation_energy_with_fermi_level_in_mid_gap_eV": 0.78, "growth_for_these_energies": {"chemical_potentials_from_elements_at_0_K_eV": {"H": -0.47}, "in_equilibrium_with": ["solid BaGaSn (structure by analogy)"]}}, "ground_state": {"method": "r²SCAN", "program": "our DFT code", "energy_above_hull_meV_per_atom": 0, "magnetic_order": "none"}, "notes_on_the_results": {"notes": ["Charges from +1 to −1 were calculated, in a supercell of 48 atoms whose images lie 10.6 Å apart. There, at one mean-value k-point, away from Γ, VASP relaxed eleven defect structures with PBEsol, and then, with r²SCAN, the best at each charge that the defect held. A relaxation stops, often at its first step in the second functional, once it is predicted to gain under 4 meV more in the first or 8 meV in the second, and that gain is counted. One that runs out of steps may have up to 50 meV left. The size correction (after Kumagai and Oba) uses a static permittivity of 16 to 22 by axis. Across a direct gap of only 0.55 eV that permittivity may be too large, and so the correction too small.", "Aligned by the mean electrostatic potential, HSE06's valence-band top lies 0.12 eV below r²SCAN's, and its conduction-band bottom 0.20 eV above r²SCAN's, whose gap is 0.50 eV with the supercell's settings. These values leave out spin–orbit coupling, which narrows the ground state's gap by 0.13 eV. Unless it is said below, a deep level stays put while those edges move, so its depth changes by that edge's shift.", "The level (+1/−1) takes more than one electron at once, but there the charge 0 lies 0.08 eV higher by a hydrogen-like estimate, so near that a negative U isn't shown.", "At a charge of −1, it has 1 Ga at 1.82 Å, 1 H at 1.89 Å and 3 Ba at 2.64 to 2.70 Å. At a charge of +1, it has 1 Sn at 1.79 Å.", "By these energies the crystal can't form from H₂ at 1000 K and 1 bar (−0.71 eV for H), so the growth that needs the least of that gas is taken, whether or not it is the best. From H₂ gas at 1000 K and 1 bar, whatever else that would form, H⁺ costs 0.61 eV with the Fermi level at the valence-band top.", "The level (+1/−1) lies so near the conduction-band bottom that the charge −1 may not be stable. Only its likeliest places were calculated, so a lower one may have been missed. Only the nearest neighbours are listed, so longer bonds may be left out.", "The remaining notes are on the crystal's structure and ground state.", "At its size, the gap in r²SCAN is typically 20 to 40% too narrow, by our tests, and can be under half the real one."]}, "run_times": {"this_property": ["Our DFT code, r²SCAN single point (4 atoms, 5×5×5 k-mesh): 6 s on 4 vCPUs (Intel Xeon).", "Our DFT code, HSE06 single point (4 atoms, 144 k-points): 18 s on 16 vCPUs (Intel Xeon).", "Our DFT code, r²SCAN single point with band energies (4 atoms, 243 k-points, bands at 4 k-points): 8 s on 4 vCPUs (Intel Xeon).", "Our DFT code, r²SCAN DFPT Γ-point phonons, permittivity and Born charges with their ground state (4 atoms, 448 k-points, 1,183-point k-mesh for the density and further k-points of its own for the field's response): 34 s on 16 vCPUs (AMD EPYC).", "pydefect, finite-size charge corrections, 11 runs: 2 to 4 s each on 4 vCPUs (Intel Xeon), summing to 27 s.", "Its runs, timed or not, include those on the perfect crystal, and any on an element, but not those behind its hull of competing phases."]}}